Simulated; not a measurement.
{"formula": "TaS2", "space_group": "R3m", "property": "refractive index and optical absorption", "method": {"name": "r²SCAN+rVV10 by independent particles, moved to HSE06's gap, without excitons, local fields, phonons or spin–orbit coupling", "program": "dft", "known_error": "In our test on PbTe, whose gap spin–orbit coupling nearly closes, this method falsely made it a solar cell of 28% efficiency."}, "notes": ["Spin–orbit coupling, which is left out, may change the gap and this spectrum.", "The onsets share the error of HSE06's gap. In our one test on a magnet of a 4d or 5d metal HSE06's gap was about 2 eV wider than the measured one, and in 44 magnetic insulators of 3d metals it missed by 0.7 eV on average.", "The remaining notes are on the crystal's structure and ground state.", "The magnetic orders were compared without spin–orbit coupling, which is strong on Ta, and can change which is lowest.", "r²SCAN+rVV10 can choose the wrong magnetic order, or give one to a crystal that really has none."], "caution": "Some of these results are doubtful; see the notes after them.", "values": {"refractive_index_at_long_wavelengths": 4.87, "electronic_permittivity": 23.7, "refractive_index_at_589_nm": 2.67, "refractive_index_at_589_nm_by_polarisation": {"across c": 2.79, "along c": 2.45}, "birefringence_at_long_wavelengths": 2.935, "birefringence_at_589_nm": 0.481, "abbe_number": null, "onset_of_direct_absorption_at_1_per_μm_eV": 0.55, "onset_above_band_gap_eV": 0.09, "onset_of_direct_absorption_at_10_per_μm_eV": 0.57, "direct_absorption_at_589_nm_per_μm": 10, "efficiency_of_an_ideal_solar_cell_0.5_μm_thick_by_direct_absorption_percent": 12.3}, "structure": {"cell": {"a": 3.323, "c": 18.478}, "sites": [["Ta", "3a", 0, 0, 0], ["S", "3a", 0, 0, 0.2491], ["S", "3a", 0, 0, 0.4178]], "relaxed_in": "r²SCAN+rVV10", "starting_structure": "a calculated one from the Materials Project"}, "ground_state": {"method": "r²SCAN+rVV10", "program": "dft", "energy_above_hull_meV_per_atom": 0, "magnetic_order": "antiferromagnetic"}, "notes_on_the_results": {"notes": ["Spin–orbit coupling takes much of r²SCAN+rVV10's gap, so this spectrum, which lacks it, may be far from the real one.", "Every transition is moved up by 0.30 eV, which makes the least direct gap 0.55 eV, as in HSE06. The band gap in HSE06 is 0.46 eV, and without phonons nothing is absorbed between the two.", "The transition across r²SCAN+rVV10's least direct gap is weak: its Kane energy 2|p|²/m is 0.61 eV, as a mean over polarisations (0.92 across c and 0.00 along c). The first transition at that point whose mean Kane energy is 1 eV or more lies 2.89 eV higher. But absorption is strong just above that gap, so the transition across the least direct gap doesn't describe the edge.", "Some polarisation reaches 1 per μm at 0.55 eV, and at 0.78 eV all of them do, a spread of 0.23 eV. By axis, it is first reached at 0.55 eV across c and 0.78 eV along c.", "Up to 8 eV, the mean ε₂, smoothed, has peaks of 34 at 0.8 eV, 2.6 at 2.2 eV, 7.4 at 3.8 eV and 11 at 6.5 eV.", "Light of 589 nm lies above the direct gap, so the index there is the real part of a complex one, which we haven't tested and which can change fast with the wavelength. The mean index rises by 0.4724 from 656 to 486 nm, for an Abbe number of 3.5, which doesn't count, since the crystal absorbs at or near those wavelengths.", "Sunlight (AM1.5G) offers 66.8 mA/cm² above the band gap of 0.46 eV, of which a film 500 nm thick on a mirror, with no reflection at its front, absorbs 65.0. With only the radiative loss of a perfect absorber with that gap, a film's efficiency would be 12.3%. That is as uncertain as the absorption near the edge.", "The shift exceeds the gap that it corrects, so the strength of the absorption near the edge is uncertain. Where that absorption is strong, the index is uncertain too, even at long wavelengths. In a magnet one shift for all transitions is crude, and those within an ion's own shell, which colour many such crystals, are missing. Its magnetic order, with its orbitals, has less symmetry than the given structure, and so adds to any difference between polarisations. Domains, or warmth, would average that part out. Local fields would lower the index and the absorption most for light polarised perpendicular to its layers. In our tests on four layered semiconductors, that index less the one within the layers was 0.2 to 0.6 too high, so a large birefringence may be half the real one, and a small one many times too small or of the wrong sign.", "The order of its spins splits polarisations that the given structure makes alike, so the spread of the onsets is unsure, and the birefringence may owe something to that order.", "HSE06 can hold up moments and open a false gap in a compound of a 4d or 5d metal that is really a metal, as many ruthenates and molybdates are.", "The remaining notes are on the crystal's structure and ground state.", "In its magnetic order, a distortion shifts atoms by up to 0.01 Å, which is averaged out in the structure that is given.", "Calculated moments can open a gap as narrow as this crystal's in one that is really a metal, as r²SCAN's do in TaSe₂, though a real gap may also be wider."]}, "run_times": {"this_property": ["HSE06 single point with band energies, 3 runs (12 atoms, 40 k-points, spin-polarised): from 3.7 min (bands at 7 k-points) to 5.4 min (bands at 10 k-points) on 16 vCPUs, summing to 14 min.", "PBEsol+U single point (12 atoms, 24 k-points, spin-polarised): 12 s on 4 vCPUs (AMD EPYC).", "HSE06 single point (12 atoms, 40 k-points, spin-polarised): 2.6 min on 16 vCPUs (AMD EPYC).", "r²SCAN+rVV10 single point with independent-particle optics, 2 runs (12 atoms, 1,200 k-points, spin-polarised): 3.1 min (1 k-point for the optics, 35 empty bands) and 42 min (66 empty bands) on 16 vCPUs (AMD EPYC).", "Together these used 16 vCPU-hours."]}}